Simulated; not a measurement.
{"material": "amorphous SiO₂/largely crystalline HfO₂ with an oxide layer of 50% P and 50% Tc", "family": "dipole layers between amorphous silica and largely crystalline hafnia", "design": {"dopant": "P", "codopant": "Tc", "share": 50}, "added_cations_1e14_per_cm2": {"P": 3.63, "Tc": 3.63}, "method": "Learned potentials made this structure. NEP89 quenched the two films, and PET-MAD relaxed them, and then, with every mass set to 25 u, melted the middle of the stack at 5000 K, held it at 3200 K for 4.5 ps, cooled it to 1400 K in 9 ps and then to 100 K, and relaxed it. r²SCAN at 500 eV (PAW, Γ point, dipole correction) then relaxed it for up to 12 steps, towards 0.12 eV/Å. Atoms tagged 0 stayed where the potentials put them, and those tagged 2 moved as one body. The undoped stacks' and crystalline oxides' values were calculated beforehand in the DFT code, with the same PAW files. A threshold shift is the vacuum step of a blank, which is the same stack with a layer of HfO₂, less this stack's. In trials with P alone, no chain of bonds joined the silica to the hafnia in 3 of 16 cells. The shift of such a cell is that of two separate faces with the oxide between them, and not of a bonded gate stack. In trials with Tc alone, no chain of bonds joined the silica to the hafnia in 8 of 11 cells. The shift of such a cell is that of two separate faces with the oxide between them, and not of a bonded gate stack.", "check_against_measurements": "This method missed its check: for six elements, differences between mean shifts were 0.32 V off, where 0.25 was allowed and predicting no change gives 0.44. That supports a large change's direction, and not its size. The other quantities are unchecked. No measured shift was compared for P. No measured shift was compared for Tc.", "limits": "There is no silicon channel, gate metal or fixed charge, and the layer was put at the interface by hand. The potentials have no explicit long-range electrostatics. PET-MAD's energies favour large dipoles more than r²SCAN's do, so it probably exaggerates differences between layers. The slab's free faces can set its gap. The melt's height is fixed by an assumed volume for each oxide, which the added thickness mostly repeats.", "note": "This is one small glass. Its step scatters from glass to glass by 0.6 to 1.2 V, depending on the layer, so only the mean of many is a prediction. A state's shares are as the DFT code divides it among the atoms, and another division would give other shares.", "zero_of_the_shifts": "The blank only adds HfO₂ to HfO₂, which should shift nothing, yet its vacuum step lies 0.26 ± 0.05 V from that of the stack with no layer, for an unknown cause. So the zero of these shifts is unsure by about that much, and those from the blank were mostly more negative than the measured ones.", "r2SCAN": {"vacuum_step_hafnia_less_silica_eV": -0.246, "slab_gap_eV": 0.338, "highest_filled_state_shares": {"Si": 0.0, "O": 0.95, "Hf": 0.05, "Tc": 0.0, "P": 0.0}, "lowest_empty_state_shares": {"Si": 0.0, "O": 0.49, "Hf": 0.01, "Tc": 0.5, "P": 0.0}, "threshold_shift_V": -1.586, "largest_force_left_eV_per_angstrom": 0.112, "dopants": {"P": {"effective_coordination_number": 3.94, "oxygen_bond_angstrom": 1.536, "share_of_its_oxygens_on_Si": 0.12, "share_of_its_oxygens_on_Hf": 0.75}, "Tc": {"effective_coordination_number": 4.03, "oxygen_bond_angstrom": 1.732, "share_of_its_oxygens_on_Si": 0.06, "share_of_its_oxygens_on_Hf": 0.41}}, "Si_O_Si_bridges": 43, "oxygens_on_one_Si": 10, "O_O_bonds": 0}, "structure_from_the_learned_potentials": {"cell_angstrom": [10.5, 10.5, 32.0], "elements": "Si O O O O Si O Si O O O O O O O O Si O O O O Si Si O Si Si Si Si O O O O O O O O O Si O O O Si Si O O O Si O Si Si Si Si O O Si O O O O O O O Si Si O O Si Si O Si O O Hf O O O Hf O O Hf O Hf Hf Hf O O O Hf Hf Hf O O O O O O O O O O O Hf O Hf Hf O O O Hf Hf O Hf O Hf O O O O O Hf Hf O O O O O Hf O O O O Hf Hf O Hf O O O O O O O Hf Hf O O Tc O P O O O Tc Tc O O Tc O O O O O O O P O O O O O O O O P O P", "tags": "11111001100110100000000001110111011111111100100110011011011010110000000121211111112121121212121212212222112111111121222221222111221221112222122211111111111111111111111111111111", "positions_angstrom": [[0.546, 0.151, 12.973], [3.968, 4.491, 10.86], [8.09, 7.94, 19.867], [2.072, 8.084, 11.965], [4.131, 10.218, 10.813], [8.188, 0.898, 7.103], [1.486, 5.811, 5.455], [2.778, 0.421, 11.253], [1.856, 7.285, 14.84], [5.612, 6.841, 7.451], [10.018, 4.666, 8.714], [6.395, 3.655, 11.339], [10.189, 9.317, 12.773], [2.063, 1.444, 8.074], [7.988, 7.742, 12.691], [3.98, 1.221, 6.126], [5.26, 0.381, 6.697], [0.76, 6.857, 7.77], [5.217, 0.581, 8.297], [10.128, 4.132, 6.207], [8.543, 2.496, 7.43], [6.962, 6.324, 8.25], [1.515, 7.2, 6.364], [6.756, 0.891, 6.291], [4.861, 9.972, 9.405], [1.317, 6.712, 11.393], [7.854, 3.729, 12.087], [6.528, 7.771, 19.306], [9.312, 0.175, 6.129], [0.248, 0.484, 14.576], [5.781, 6.189, 11.981], [10.24, 7.036, 11.464], [3.102, 7.544, 6.577], [8.844, 9.124, 10.59], [1.225, 3.585, 11.137], [2.162, 0.144, 12.742], [6.283, 9.43, 9.984], [10.453, 2.543, 10.995], [1.613, 10.397, 10.249], [10.46, 1.764, 9.568], [6.251, 5.512, 9.497], [2.843, 3.464, 11.469], [1.259, 4.335, 6.168], [4.125, 8.691, 8.712], [1.596, 5.977, 9.985], [7.865, 5.227, 7.384], [2.407, 1.551, 6.444], [6.799, 5.686, 14.358], [7.149, 6.359, 12.91], [0.943, 5.465, 8.591], [9.067, 4.085, 7.463], [7.749, 9.165, 9.41], [2.981, 3.289, 13.092], [0.387, 9.993, 7.994], [9.285, 8.279, 11.898], [0.512, 0.34, 20.59], [1.448, 0.438, 5.748], [8.209, 5.297, 12.257], [2.067, 5.877, 12.625], [7.754, 7.709, 8.682], [7.752, 3.015, 13.526], [8.077, 10.421, 8.449], [5.567, 4.984, 10.885], [2.552, 7.319, 13.369], [0.643, 8.482, 5.811], [5.111, 9.277, 6.372], [0.287, 9.986, 6.37], [4.492, 8.036, 7.255], [2.027, 2.975, 5.71], [0.948, 0.635, 8.995], [1.867, 4.512, 7.671], [9.006, 3.189, 11.099], [8.465, 9.705, 25.007], [6.27, 3.957, 16.989], [4.584, 9.698, 26.493], [3.547, 1.571, 17.737], [4.764, 10.096, 17.573], [8.001, 2.726, 22.951], [0.677, 2.691, 22.661], [6.838, 3.906, 15.12], [3.361, 4.346, 17.42], [5.28, 8.175, 22.475], [0.63, 0.943, 26.104], [2.739, 6.272, 16.302], [7.35, 0.956, 24.724], [0.214, 5.296, 21.299], [6.202, 0.996, 17.901], [5.881, 0.951, 26.118], [1.706, 8.094, 22.331], [3.222, 6.189, 25.013], [6.405, 9.748, 22.892], [1.775, 9.691, 26.531], [7.572, 4.877, 20.697], [4.584, 6.192, 26.495], [5.653, 6.165, 22.618], [1.776, 6.188, 26.532], [2.291, 8.037, 20.357], [7.029, 6.204, 26.545], [1.779, 2.689, 26.531], [10.452, 3.312, 14.478], [4.634, 4.448, 24.53], [0.632, 7.941, 26.108], [4.63, 0.946, 24.532], [0.631, 4.441, 26.107], [6.56, 4.351, 18.888], [2.773, 4.169, 20.832], [4.587, 2.7, 26.486], [3.041, 9.452, 18.422], [7.019, 1.036, 22.323], [9.651, 9.556, 20.078], [10.241, 8.031, 21.358], [0.167, 0.83, 22.467], [8.372, 6.042, 22.857], [1.514, 4.435, 22.456], [9.877, 0.955, 24.52], [3.482, 9.028, 22.641], [9.881, 7.95, 24.524], [4.634, 7.94, 24.535], [9.834, 9.704, 26.478], [5.881, 4.451, 26.12], [8.467, 6.204, 25.013], [6.587, 0.913, 20.349], [7.352, 7.952, 24.727], [7.03, 2.702, 26.54], [7.027, 9.702, 26.537], [8.791, 0.154, 21.928], [6.842, 4.638, 22.561], [4.475, 9.667, 15.65], [2.103, 0.941, 24.716], [9.835, 6.199, 26.486], [3.24, 2.958, 22.859], [8.465, 2.705, 25.009], [3.22, 9.692, 25.014], [0.606, 2.094, 16.88], [9.11, 6.33, 21.027], [5.01, 3.122, 14.55], [9.879, 4.453, 24.524], [2.108, 7.939, 24.723], [7.352, 4.458, 24.729], [2.104, 4.44, 24.718], [3.567, 1.415, 20.617], [9.838, 2.701, 26.48], [5.883, 7.948, 26.122], [3.22, 2.692, 25.009], [0.937, 5.033, 16.723], [8.719, 4.632, 16.21], [4.005, 2.908, 21.202], [6.321, 8.289, 14.592], [7.283, 1.195, 18.991], [3.405, 5.001, 14.841], [2.201, 7.155, 18.02], [6.062, 8.818, 18.141], [10.16, 1.972, 15.42], [9.814, 5.652, 17.068], [8.52, 1.893, 15.829], [7.775, 2.639, 18.959], [2.46, 2.869, 17.477], [9.45, 5.624, 18.753], [5.648, 2.853, 22.092], [3.139, 1.968, 10.954], [4.97, 3.654, 19.803], [8.45, 0.215, 18.843], [5.532, 8.074, 20.528], [2.639, 2.701, 15.438], [4.912, 8.301, 14.972], [9.656, 7.204, 16.492], [0.005, 1.432, 12.177], [1.034, 9.739, 23.158], [4.432, 7.265, 16.053], [1.577, 3.008, 18.878], [6.396, 6.295, 18.672], [4.008, 8.007, 13.689], [2.406, 6.255, 22.942], [3.546, 3.531, 14.5], [0.559, 8.869, 18.716], [2.012, 8.404, 18.913]]}, "structure_after_r2SCAN": {"cell_angstrom": [10.5, 10.5, 32.0], "elements": "Si O O O O Si O Si O O O O O O O O Si O O O O Si Si O Si Si Si Si O O O O O O O O O Si O O O Si Si O O O Si O Si Si Si Si O O Si O O O O O O O Si Si O O Si Si O Si O O Hf O O O Hf O O Hf O Hf Hf Hf O O O Hf Hf Hf O O O O O O O O O O O Hf O Hf Hf O O O Hf Hf O Hf O Hf O O O O O Hf Hf O O O O O Hf O O O O Hf Hf O Hf O O O O O O O Hf Hf O O Tc O P O O O Tc Tc O O Tc O O O O O O O P O O O O O O O O P O P", "tags": "11111001100110100000000001110111011111111100100110011011011010110000000121211111112121121212121212212222112111111121222221222111221221112222122211111111111111111111111111111111", "positions_angstrom": [[0.574, 0.187, 12.97], [3.994, 4.506, 10.843], [8.143, 8.081, 19.771], [2.117, 8.165, 11.867], [4.148, 10.23, 10.815], [8.188, 0.898, 7.103], [1.486, 5.811, 5.455], [2.8, 0.434, 11.261], [1.898, 7.458, 14.766], [5.612, 6.841, 7.451], [10.018, 4.666, 8.714], [6.42, 3.698, 11.385], [10.2, 9.37, 12.765], [2.063, 1.444, 8.074], [8.002, 7.806, 12.634], [3.98, 1.221, 6.126], [5.26, 0.381, 6.697], [0.76, 6.857, 7.77], [5.217, 0.581, 8.297], [10.128, 4.132, 6.207], [8.543, 2.496, 7.43], [6.962, 6.324, 8.25], [1.515, 7.2, 6.364], [6.756, 0.891, 6.291], [4.861, 9.972, 9.405], [1.352, 6.772, 11.362], [7.886, 3.785, 12.119], [6.574, 7.928, 19.25], [9.312, 0.175, 6.129], [0.318, 0.521, 14.591], [5.786, 6.248, 11.932], [10.276, 7.088, 11.46], [3.102, 7.544, 6.577], [8.881, 9.157, 10.552], [1.252, 3.598, 11.109], [2.188, 0.166, 12.754], [6.286, 9.422, 9.979], [10.469, 2.569, 10.991], [1.63, 10.427, 10.255], [10.457, 1.765, 9.577], [6.268, 5.497, 9.485], [2.866, 3.49, 11.455], [1.259, 4.335, 6.168], [4.125, 8.691, 8.712], [1.605, 5.984, 9.978], [7.865, 5.227, 7.384], [2.407, 1.551, 6.444], [6.761, 5.828, 14.325], [7.143, 6.444, 12.868], [0.943, 5.465, 8.591], [9.067, 4.085, 7.463], [7.752, 9.168, 9.403], [2.985, 3.393, 13.085], [0.387, 9.993, 7.994], [9.313, 8.331, 11.869], [0.554, 0.521, 20.551], [1.448, 0.438, 5.748], [8.212, 5.362, 12.253], [2.114, 5.986, 12.608], [7.754, 7.709, 8.682], [7.815, 3.108, 13.577], [8.077, 10.421, 8.449], [5.584, 5.004, 10.88], [2.604, 7.456, 13.3], [0.643, 8.482, 5.811], [5.111, 9.277, 6.372], [0.287, 9.986, 6.37], [4.492, 8.036, 7.255], [2.027, 2.975, 5.71], [0.948, 0.635, 8.995], [1.867, 4.512, 7.671], [9.034, 3.236, 11.128], [8.522, 9.89, 24.96], [6.382, 4.115, 16.968], [4.641, 9.883, 26.446], [3.602, 1.808, 17.739], [4.824, 10.253, 17.523], [8.044, 2.902, 22.9], [0.744, 2.881, 22.582], [6.841, 4.062, 15.101], [3.437, 4.568, 17.35], [5.324, 8.348, 22.434], [0.687, 1.129, 26.056], [2.775, 6.478, 16.25], [7.406, 1.141, 24.676], [0.235, 5.47, 21.239], [6.221, 1.169, 17.88], [5.938, 1.136, 26.07], [1.757, 8.3, 22.284], [3.279, 6.374, 24.965], [6.459, 9.909, 22.842], [1.832, 9.876, 26.484], [7.611, 5.058, 20.66], [4.641, 6.378, 26.447], [5.678, 6.329, 22.556], [1.833, 6.374, 26.484], [2.328, 8.229, 20.279], [7.086, 6.39, 26.498], [1.836, 2.875, 26.483], [10.514, 3.324, 14.472], [4.691, 4.634, 24.482], [0.689, 8.127, 26.061], [4.687, 1.131, 24.484], [0.688, 4.626, 26.06], [6.616, 4.524, 18.895], [2.799, 4.388, 20.788], [4.644, 2.886, 26.439], [3.085, 9.661, 18.353], [7.06, 1.207, 22.307], [9.693, 9.752, 20.051], [10.278, 8.218, 21.293], [0.206, 1.023, 22.433], [8.411, 6.242, 22.813], [1.536, 4.648, 22.423], [9.934, 1.141, 24.473], [3.534, 9.202, 22.566], [9.938, 8.135, 24.477], [4.691, 8.126, 24.488], [9.891, 9.89, 26.431], [5.938, 4.636, 26.072], [8.524, 6.39, 24.965], [6.614, 1.082, 20.326], [7.409, 8.138, 24.68], [7.087, 2.887, 26.492], [7.084, 9.888, 26.489], [8.83, 0.332, 21.873], [6.884, 4.819, 22.55], [4.543, 9.854, 15.574], [2.16, 1.126, 24.668], [9.892, 6.384, 26.438], [3.283, 3.099, 22.804], [8.522, 2.891, 24.961], [3.277, 9.877, 24.967], [0.74, 2.15, 16.904], [9.141, 6.524, 21.008], [5.018, 3.255, 14.532], [9.936, 4.638, 24.476], [2.165, 8.125, 24.675], [7.409, 4.643, 24.681], [2.161, 4.626, 24.67], [3.625, 1.627, 20.584], [9.894, 2.886, 26.433], [5.94, 8.134, 26.074], [3.277, 2.878, 24.962], [0.963, 5.23, 16.61], [8.782, 4.787, 16.022], [4.035, 3.138, 21.162], [6.353, 8.444, 14.496], [7.308, 1.359, 18.975], [3.456, 5.184, 14.774], [2.227, 7.382, 17.923], [6.097, 8.968, 18.066], [10.286, 2.007, 15.452], [9.824, 5.825, 16.921], [8.67, 1.952, 15.9], [7.816, 2.796, 18.936], [2.539, 3.096, 17.443], [9.436, 5.733, 18.589], [5.689, 3.067, 22.018], [3.173, 1.981, 10.992], [4.974, 3.804, 19.692], [8.462, 0.373, 18.799], [5.6, 8.253, 20.478], [2.653, 2.916, 15.439], [4.952, 8.485, 14.9], [9.664, 7.393, 16.391], [0.037, 1.477, 12.193], [1.075, 9.928, 23.108], [4.464, 7.456, 15.977], [1.643, 3.3, 18.829], [6.406, 6.457, 18.611], [4.041, 8.183, 13.615], [2.444, 6.452, 22.882], [3.573, 3.711, 14.467], [0.599, 9.091, 18.64], [2.042, 8.62, 18.849]]}, "run_times": ["melt and quench of 2 cells with the learned potential PET-MAD, 64 runs (176 atoms): 3,109 to 8,227 s each on 4 vCPUs (AMD EPYC, Intel Xeon).", "r²SCAN relaxation, 126 runs (176 atoms): 161 to 2,006 s each on 16 vCPUs (AMD EPYC, Intel Xeon).", "HSE06 single point, 3 runs (176 atoms): 823 to 1,023 s each on 16 vCPUs (AMD EPYC)."]}